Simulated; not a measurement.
{"material": "amorphous Co₇₉B₂₁", "nominal_atomic_percent": {"B": 21.0, "Co": 79.0}, "how_its_cells_were_made": "The learned potential PET-OMat-S 1.0 cooled 4 melts of about 100 atoms (starting temperature 2400 to 2600 K) at 66 to 71 K/ps, with its pressure corrected to DFT's, to 45% of their starting temperature, and then to 300 K in a few ps. VASP, in r²SCAN at one k-point, with collinear spin from a ferromagnetic start, then relaxed each glass's atoms and volume at 0 K. So fast a quench leaves more disorder than a real glass has, and the composition may really crystallise or unmix.", "cell": "Number 1 of 4. One cell's values scatter about the glass's.", "atoms_in_the_cell": {"B": 21, "Co": 79}, "structure": {"method": "A learned potential's quench, relaxed in r²SCAN by VASP.", "cubic_cell_side_angstrom": 9.902, "positions_angstrom": {"B": [[9.9, 1.63, 3.11], [1.5, 3.3, 0.46], [7.48, 4.7, 4.36], [2.98, 0.49, 0.4], [5.42, 9.16, 1.95], [9.85, 8.2, 5.33], [2.43, 2.39, 5.06], [4.5, 5.31, 7.13], [3.29, 9.32, 4.24], [9.83, 3.24, 6.72], [8.17, 1.5, 9.72], [5.4, 3.09, 9.49], [5.43, 1.21, 4.47], [0.71, 6.01, 8.42], [5.37, 6.95, 9.53], [7.07, 8.04, 7.1], [0.79, 6.39, 1.58], [7.6, 1.42, 6.62], [8.24, 8.43, 0.96], [2.95, 4.03, 4.38], [8.34, 4.34, 0.93]], "Co": [[6.84, 4.86, 2.38], [9.6, 9.65, 3.89], [7.93, 3.4, 6.03], [2.36, 6.44, 9.73], [1.36, 3.14, 3.33], [7.33, 7.7, 9.21], [4.35, 5.09, 9.18], [4.43, 6.1, 1.46], [5.77, 4.85, 5.55], [6.18, 9.86, 6.26], [9.84, 7.47, 9.58], [1.92, 0.86, 3.86], [8.37, 5.77, 8.68], [1.79, 8.84, 0.11], [7.67, 8.28, 5.11], [1.11, 6.59, 5.7], [8.37, 0.83, 2.07], [0.02, 2.0, 5.15], [4.77, 3.61, 1.49], [9.13, 7.62, 7.2], [3.23, 3.12, 9.18], [1.09, 0.58, 1.74], [4.81, 1.21, 0.34], [8.39, 3.02, 3.24], [6.42, 6.62, 3.78], [9.29, 6.91, 3.77], [2.47, 4.72, 1.54], [1.88, 1.83, 7.03], [5.91, 1.15, 2.51], [2.84, 2.2, 1.5], [1.53, 4.06, 5.78], [5.5, 7.34, 5.88], [3.95, 7.21, 8.01], [5.44, 9.11, 8.33], [1.84, 5.67, 3.61], [0.95, 3.57, 8.38], [2.48, 7.46, 1.9], [3.82, 3.46, 6.31], [8.96, 9.88, 6.14], [6.81, 9.83, 0.49], [2.46, 5.21, 7.63], [7.78, 6.07, 5.9], [6.23, 7.42, 1.41], [8.28, 3.52, 8.9], [3.42, 5.88, 5.49], [0.3, 4.98, 0.2], [1.7, 7.63, 7.7], [9.66, 5.16, 6.96], [4.46, 4.91, 3.46], [5.4, 9.12, 4.08], [6.97, 2.67, 0.96], [9.39, 9.88, 0.1], [8.47, 6.47, 1.39], [3.43, 8.33, 5.98], [6.6, 1.67, 8.46], [4.02, 7.32, 3.64], [6.13, 3.16, 3.81], [0.54, 9.56, 7.99], [7.49, 8.72, 2.83], [7.87, 9.64, 8.13], [9.59, 2.6, 0.95], [6.1, 3.93, 7.78], [7.53, 1.09, 4.47], [1.45, 1.42, 9.39], [6.19, 6.23, 7.78], [3.59, 9.85, 2.33], [9.25, 1.7, 7.82], [3.91, 2.38, 3.62], [9.74, 4.76, 2.43], [1.64, 8.16, 3.95], [9.52, 4.64, 4.67], [4.21, 8.51, 0.33], [3.78, 0.86, 5.64], [3.05, 9.65, 8.05], [5.84, 2.3, 6.08], [1.47, 9.64, 5.86], [0.14, 8.31, 1.95], [4.35, 1.64, 7.86], [6.52, 5.08, 0.1]]}}, "density": {"method": "The volume that VASP's r²SCAN gave after the learned potential's quench.", "known_error": "Against 31 measured amorphous metals it was 3% high on average, and its root-mean-square error in a change was 9%.", "g_per_cm3": 8.35}}